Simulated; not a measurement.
{"formula": "SbSiTe3", "space_group": "R-3", "property": "point defect", "of": {"defect": "O on Te's site"}, "method": {"name": "r²SCAN+rVV10 supercell at one k-point, searched from several starting structures in PBEsol, corrected for its size, and set against HSE06's band edges", "program": "VASP 6.6.1, with our DFT code for the band edges and the permittivity, and pydefect 0.10.1 for the correction", "known_error": "This sort of defect wasn't checked systematically, but donors' levels deeper than 0.1 eV were 0.4 eV from measured ones on average, and anion vacancies' 0.6 eV; formation energies were 0.5 eV off for Schottky and Frenkel pairs, nearly all in halides, and a like calculation of neutral oxygen vacancies was 0.8 eV off."}, "notes": ["Charges from +2 to −2 were calculated, in a supercell of 50 atoms whose images lie 11.0 Å apart. There, at one mean-value k-point, away from Γ, VASP relaxed 13 defect structures with PBEsol, and then, with r²SCAN+rVV10, the best at each charge that the defect held. A relaxation stops, often at its first step in the second functional, once it is predicted to gain under 4 meV more in the first or 8 meV in the second, and that gain is counted. One that runs out of steps may have up to 50 meV left. The size correction (after Kumagai and Oba) uses a static permittivity of 11 to 45 by axis.", "O₂ is taken as no richer than at 1000 K and 1 bar, and all else is at 0 K.", "An electron that might trap itself beside it wasn't sought. Only the nearest neighbours are listed, so longer bonds may be left out.", "The remaining notes are on the crystal's structure and ground state.", "Without spin–orbit coupling, a narrow gap in r²SCAN+rVV10 of a compound of Sb, Te, Hg or Tl can be too wide as well as too narrow.", "With spin–orbit coupling a gap in r²SCAN+rVV10 is usually too narrow, so it needn't be nearer the real one than the gap without."], "caution": "Some of these results are doubtful; see the notes after them.", "structure": {"cell": {"a": 7.204, "c": 21.642}, "sites": [["Sb", "6c", 0, 0, 0.1666], ["Si", "6c", 0, 0, 0.4468], ["Te", "18f", -0.0001, 0.3321, 0.5904]], "relaxed_in": "r²SCAN+rVV10", "starting_structure": "a calculated one from the Open Quantum Materials Database"}, "values": {"host_band_gap_eV": 0.92, "stable_charges": [0, -1], "transition_levels": [{"charges": "0/-1", "above_valence_band_eV": 0.68, "below_conduction_band_eV": 0.24}], "formation_energy_with_fermi_level_at_valence_band_top_eV": {"0": 2.38, "-1": 3.06, "-2": 4.03}, "formation_energy_with_fermi_level_in_mid_gap_eV": 2.38, "growth_for_these_energies": {"favours_the_defect": "most", "chemical_potentials_from_elements_at_0_K_eV": {"O": -4.56, "Te": -0.22}, "in_equilibrium_with": ["elemental Sb", "solid SiO₂ from the Materials Project", "solid Sb₈Te₉"]}, "unpaired_electrons": {"0": 0, "-1": 1}}, "ground_state": {"method": "r²SCAN+rVV10", "program": "our DFT code", "energy_above_hull_meV_per_atom": 0, "magnetic_order": "none"}, "notes_on_the_results": {"notes": ["Aligned by the mean electrostatic potential, HSE06's valence-band top lies 0.14 eV below r²SCAN+rVV10's, and its conduction-band bottom 0.08 eV above r²SCAN+rVV10's, whose gap is 0.71 eV with the supercell's settings. These values leave out spin–orbit coupling, which narrows the ground state's gap by 0.22 eV. Unless it is said below, a deep level stays put while those edges move, so its depth changes by that edge's shift.", "At a charge of −1 the hole has a wide orbital made of the band's own states, so that hole's energy is counted from the valence-band top, and moves with it from r²SCAN to HSE06.", "At a charge of 0, it has 1 Si at 1.64 Å, where Te had 1 Si at 2.52 Å, and lies 1.1 Å off the site. At a charge of −1, with one unpaired electron and 66% of the atoms' spin on two Te and two Sb, it has 1 Si at 1.62 Å, where Te had 1 Si at 2.52 Å, and lies 1.0 Å off the site, and one Sb atom has moved 1.0 Å towards the defect's site.", "At a charge of −2 it or the atoms near it can rearrange, but the best such structure that was found misses being stable by 0.04 eV where it comes nearest: it has 1 Si at 1.66 Å, where Te had 1 Si at 2.52 Å, and lies 1.0 Å off the site, and one Si atom has moved 1.2 Å towards the defect's site.", "The following capture's numbers are only for information, and aren't settled, since a carrier has a wide orbital, which so small a cell confines. At a charge of −1 the defect can capture a hole from the valence-band top, which frees 0.68 eV. The atoms then move, by 13.0 amu^½ Å in mass-weighted distance, and give 0.54 eV to phonons, so the emission peaks at 0.14 eV. Of that relaxation, 0.03 eV is the correction for the cell's size, mostly for the ions' polarisation beyond it. The motion and its forces are only those within the cell. By the forces that set off that motion, the phonons' mean energy is 9 meV, and so the Huang–Rhys factor is 61. That makes the band 0.16 eV wide at half its height in the cold, and 0.39 eV at 300 K. The two states' parabolas cross 0.01 eV up, which is the classical barrier to capture without light. Any error in HSE06's gap passes into these energies."]}, "run_times": {"this_property": ["Our DFT code, r²SCAN single point, 2 runs (10 atoms): 11 s (32 k-points) and 14 s (5×5×5 k-mesh) on 4 vCPUs (Intel Xeon).", "Our DFT code, r²SCAN single point with band energies, 5 runs (10 atoms): from 12 s (4×4×4 k-mesh, bands at 4 k-points) to 41 s (81 k-points, bands at 90 k-points) on 4 vCPUs (Intel Xeon), summing to 1.7 min.", "Our DFT code, HSE06 single point with band energies (10 atoms, 4×4×4 k-mesh, bands at 2 k-points): 79 s on 16 vCPUs (AMD EPYC).", "Our DFT code, r²SCAN DFPT Γ-point phonons, permittivity and Born charges with their ground state (10 atoms, 5×5×5 k-mesh, further k-points of its own for the field's response): 8.8 min on 4 vCPUs (Intel Xeon 6975P-C).", "pydefect, finite-size charge corrections, 15 runs: 2 to 3 s each on 4 vCPUs (AMD EPYC), summing to 35 s.", "Its runs, timed or not, include those on the perfect crystal, and any on an element, but not those behind its hull of competing phases."]}}